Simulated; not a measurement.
{"formula": "AgCrO2F2", "space_group": "P2_1/m", "property": "phonon spectrum", "method": {"name": "harmonic phonons by finite displacements in r²SCAN+U", "program": "The DFT code for the forces and phonopy 4.13 for the interpolation, with our own scripts for the force constants and sums", "known_error": "In our tests of r²SCAN on magnetic insulators, mostly with a U, the highest optical frequency at Γ, without any longitudinal shift, was typically 1% from the measured one and at worst 35% (17 crystals), and the entropy, which lacks the spins' part, up to 22% too low (4)."}, "notes": ["The force constants are from frozen waves at 8 distinct wavevectors, on a superlattice that is at least 7 Å across.", "Its magnetic state has less symmetry than its space group, as has any distortion that comes with it, which can split modes, and where it makes two kinds of one named point, the softer is listed.", "The LO–TO splitting is from Born charges and ε∞ found by perturbation theory with PBEsol+U, on the crystal as relaxed in PBEsol+U, with a U of 2.8 eV on Cr, so the longitudinal modes and the highest frequency are less sure than the rest.", "The sums over the modes are given whether or not the crystal survives to each temperature, and leave out anharmonicity, thermal expansion and the spins' part.", "An instability between the calculated wavevectors could be missed, as could a weak one to a uniform strain.", "The Debye temperature is that of a Debye spectrum with the same mean frequency, and can lie far from the usual one, which rests on the sound waves.", "Wavevectors q are in the reciprocal axes of the conventional cell.", "The remaining notes are on the crystal's structure and ground state.", "r²SCAN+U can choose the wrong magnetic order, or give one to a crystal that really has none."], "caution": "Some of these results are doubtful; see the notes after them.", "values": {"has_imaginary_modes": false, "highest_frequency_cm-1": 845, "optical_frequencies_at_gamma_cm-1": [66, 67, 88, 91, 92, 123, 135, 147, 164, 172, 204, 208, 209, 234, 248, 261, 283, 283, 294, 302, 364, 367, 407, 413, 418, 431, 440, 463, 482, 512, 675, 808, 832], "frequencies_at_zone_boundary_cm-1": {"q = (0, 1/2, 1/2)": [26, 26, 98, 99, 101, 103, 132, 132, 142, 142, 155, 162, 194, 195, 209, 210, 249, 251, 260, 260, 354, 356, 382, 387, 387, 392, 427, 427, 455, 458, 466, 466, 732, 733, 829, 830], "q = (0, 0, 1/2)": [29, 34, 56, 61, 79, 110, 113, 127, 136, 146, 149, 158, 165, 179, 203, 204, 208, 210, 266, 275, 286, 290, 300, 354, 377, 400, 430, 440, 440, 470, 486, 502, 505, 675, 819, 844], "q = (1/2, 0, 0)": [33, 52, 58, 68, 78, 86, 107, 107, 118, 126, 154, 160, 161, 176, 222, 233, 237, 257, 265, 279, 285, 286, 301, 365, 386, 406, 418, 421, 436, 443, 464, 488, 550, 675, 802, 844], "q = (0, 1/2, 0)": [39, 41, 58, 58, 106, 111, 120, 128, 142, 143, 157, 158, 207, 207, 236, 238, 252, 254, 273, 275, 354, 356, 374, 382, 394, 397, 412, 412, 451, 453, 466, 468, 733, 738, 822, 825], "q = (1/2, 0, 1/2)": [52, 62, 65, 80, 84, 90, 102, 119, 121, 125, 135, 150, 161, 190, 208, 225, 226, 229, 258, 281, 283, 288, 294, 361, 374, 375, 428, 438, 439, 469, 484, 520, 524, 675, 815, 841], "q = (1/2, 1/2, 1/2)": [56, 56, 75, 76, 104, 104, 124, 133, 139, 140, 157, 158, 189, 191, 220, 220, 253, 254, 263, 263, 353, 355, 374, 382, 389, 392, 434, 435, 453, 454, 475, 475, 731, 733, 828, 829], "q = (1/2, 1/2, 0)": [58, 58, 67, 67, 84, 85, 122, 126, 127, 127, 161, 165, 214, 215, 240, 241, 250, 251, 268, 270, 355, 357, 382, 392, 393, 395, 407, 408, 449, 450, 476, 477, 733, 739, 822, 825]}, "dispersion_cm-1": {"(ζ, 0, 0)": {"ζ = 0": [0, 0, 0, 66, 67, 88, 91, 92, 135, 138, 147, 164, 172, 204, 208, 209, 236, 248, 273, 283, 283, 294, 302, 367, 386, 407, 418, 428, 432, 440, 463, 482, 542, 675, 811, 832], "ζ = 1/4*": [17, 35, 54, 61, 69, 90, 93, 109, 127, 130, 143, 161, 166, 197, 214, 222, 236, 251, 272, 281, 283, 290, 301, 366, 385, 409, 414, 426, 435, 441, 464, 485, 546, 675, 806, 839], "ζ = 1/2": [33, 52, 58, 68, 78, 86, 107, 107, 118, 126, 154, 160, 161, 176, 222, 233, 237, 257, 265, 279, 285, 286, 301, 365, 386, 406, 418, 421, 436, 443, 464, 488, 550, 675, 802, 844]}, "(0, ζ, 0)": {"ζ = 0": [0, 0, 0, 66, 67, 91, 92, 104, 123, 147, 164, 165, 172, 204, 209, 220, 234, 248, 261, 283, 294, 302, 318, 364, 367, 407, 413, 418, 432, 463, 482, 512, 673, 675, 808, 832], "ζ = 1/4*": [43, 54, 63, 66, 87, 98, 98, 117, 142, 154, 159, 173, 191, 203, 222, 231, 250, 258, 264, 273, 324, 336, 366, 368, 387, 401, 408, 418, 419, 440, 473, 486, 707, 719, 814, 827], "ζ = 1/2": [39, 41, 58, 58, 106, 111, 120, 128, 142, 143, 157, 158, 207, 207, 236, 238, 252, 254, 273, 275, 354, 356, 374, 382, 394, 397, 412, 412, 451, 453, 466, 468, 733, 738, 822, 825]}, "(0, 0, ζ)": {"ζ = 0": [0, 0, 0, 66, 67, 88, 92, 92, 123, 135, 147, 164, 172, 204, 208, 209, 234, 248, 278, 283, 283, 294, 302, 366, 367, 407, 416, 418, 438, 463, 482, 486, 514, 675, 809, 832], "ζ = 1/4*": [18, 22, 54, 61, 64, 94, 103, 110, 129, 139, 149, 157, 169, 198, 204, 210, 221, 236, 265, 283, 284, 292, 298, 359, 371, 404, 424, 429, 439, 466, 483, 491, 515, 675, 814, 838], "ζ = 1/2": [29, 34, 56, 61, 79, 110, 113, 127, 136, 146, 149, 158, 165, 179, 203, 204, 208, 210, 266, 275, 286, 290, 300, 354, 377, 400, 430, 440, 440, 470, 486, 502, 505, 675, 819, 844]}}, "density_of_states": {"bin_width_cm-1": 50, "percent_of_modes": [4, 12, 11, 10, 11, 9, 4, 11, 9, 7, 1, 0, 0, 1, 3, 0, 6]}, "mean_frequency_cm-1": 304, "mean_frequency_by_element_cm-1": {"Ag": 103, "Cr": 333, "O": 416, "F": 279}, "debye_temperature_of_the_mean_frequency_K": 584, "widest_gap_cm-1": 63, "branch_groups": [{"branches": 34, "range_cm-1": [0, 739], "kinetic_energy_percent": {"F": 35, "O": 31, "Ag": 18, "Cr": 16}}, {"branches": 2, "range_cm-1": [802, 845], "kinetic_energy_percent": {"O": 74, "Cr": 25}}], "zero_point_energy_meV_per_atom": 56.6, "vibrational_free_energy_meV_per_atom": {"50 K": 56, "100 K": 53, "200 K": 40, "298 K": 19, "600 K": -85, "1000 K": -279}, "vibrational_entropy_J_per_K_mol_atoms": {"50 K": 2.8, "100 K": 7.8, "200 K": 17.2, "298 K": 24.7, "600 K": 40.1, "1000 K": 52.4}, "isochoric_heat_capacity_J_per_K_mol_atoms": {"50 K": 4.7, "100 K": 10.2, "200 K": 17.0, "298 K": 20.3, "600 K": 23.5, "1000 K": 24.4}, "isochoric_specific_heat_at_298_K_J_per_g_K": 0.529, "mean_on_site_force_constant_N_per_m": {"Ag": 96, "Cr": 462, "O": 215, "F": 106}, "rms_displacement_along_one_axis_at_298_K_Å": null, "rms_displacement_along_one_axis_at_0_K_Å": null, "rms_displacement_by_axis_at_298_K_Å": null}, "structure": {"cell": {"a": 6.669, "b": 3.581, "c": 6.906, "beta": 115.11}, "sites": [["Ag", "2e", 0.1673, 0.25, 0.2524], ["Cr", "2e", 0.3581, 0.25, 0.8021], ["O", "2e", 0.1726, 0.25, 0.5607], ["O", "2e", 0.5861, 0.25, 0.1242], ["F", "2e", 0.1251, 0.25, 0.9021], ["F", "2e", 0.5939, 0.25, 0.7197]], "relaxed_in": "r²SCAN+U (U = 1 eV on Cr)", "starting_structure": "a calculated one from the Open Quantum Materials Database"}, "ground_state": {"method": "r²SCAN+U", "program": "dft", "energy_above_hull_meV_per_atom": 95, "magnetic_order": "antiferromagnetic"}, "notes_on_the_results": {"notes": ["No mode is imaginary at the wavevectors that were calculated. Between them the interpolation dips to 8i cm⁻¹ in a few modes, which is probably its own error.", "The optical frequencies at Γ are without the shift of the longitudinal modes, which takes none above the highest.", "The zone's boundary is listed only where a wave doubles the cell. The softest mode there has 74% of its kinetic energy on Ag, 15% on F and 10% on O. Ag moves furthest.", "The displacements are unsettled and may be far off, and the sums at 50 to 200 K are less sure than the rest, since they rest on the longest waves, which the interpolation makes too soft.", "The forces are those of its calculated antiferromagnetic order at 0 K.", "The dispersion's lines are in the reciprocal axes of the conventional cell, and run from Γ up to the wave that doubles the primitive cell. A point with * is interpolated, which is least sure for the lowest branches, and can make a real mode imaginary. At ζ = 0 the longitudinal modes have their shift for that direction. On a superlattice under 10 Å across, a low mode with * can be off by half or more, as one was in our test of HfVGe. The moments make some equivalent directions unlike. Each line is only one of those, and its indices don't say which. Here the interpolation may well make the lowest modes too soft.", "The remaining notes are on the crystal's structure and ground state.", "In its magnetic order, a distortion shifts atoms by up to 0.01 Å, which is averaged out in the structure that is given.", "In our tests on oxides of tetravalent or pentavalent Cr, so narrow a gap in r²SCAN with a U was typically a quarter of HSE06's. So it may be several times too narrow, though the only one that we could set against measurement was too wide."]}, "run_times": {"this_property": ["r²SCAN+U single point, 163 runs (spin-polarised): from 32 s (24 atoms, 192 k-points) to 9.1 min (48 atoms, 96 k-points) on 16 vCPUs, summing to 7.8 h.", "PBEsol+U single point, 3 runs (24 atoms, spin-polarised): from 7 s (36 k-points) to 37 s (192 k-points) on 16 vCPUs (Intel Xeon), summing to 53 s.", "PBEsol+U single point, 2 runs (24 atoms, 3×3×3 k-mesh, spin-polarised, light settings): 14 to 46 s each on 4 vCPUs (Intel Xeon).", "PBEsol+U search for the lowest filling of the orbitals, 2 runs (24 atoms, 8 k-points, spin-polarised, light settings): 11 to 38 s each on 4 vCPUs (Intel Xeon).", "PBEsol+U relaxation, 2 runs (24 atoms, spin-polarised): 32 s (150 k-points, 2 steps) and 47 s (64 k-points, 10 steps) on 16 vCPUs (Intel Xeon).", "PBEsol+U single point with band energies, 2 runs (24 atoms, 150 k-points, spin-polarised): 22 s (bands at 55 k-points) and 95 s (bands at 279 k-points) on 16 vCPUs (Intel Xeon).", "PBEsol+U DFPT permittivity and Born charges with their ground state (24 atoms, 150 k-points, further k-points of its own for the field's response, spin-polarised): 5.0 min on 16 vCPUs (Intel Xeon).", "phonopy, phonon spectrum and thermal properties from given force constants (12 atoms): 6 s on 4 vCPUs (AMD EPYC).", "phonopy, phonon density of states from given force constants (12 atoms): 4 s on 4 vCPUs (AMD EPYC).", "phonopy, phonon dispersion from given force constants (12 atoms): 2 s on 4 vCPUs (AMD EPYC).", "Together these used 127 vCPU-hours."]}}